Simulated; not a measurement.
{"formula": "Mg2Sn", "space_group": "Fm-3m", "property": "the elastic constants, and the bulk, shear and Young's moduli, in a hybrid", "method": {"name": "small strains in a hybrid, starting from the crystal as relaxed in PBE0", "program": "dft", "run_in": "PBE0", "as_run": ["The DFT code strained the relaxed crystal in PBE0. Its stresses aren't corrected for its coarse k-mesh, since r²SCAN's gap is so narrow that a strain may close it."], "in_general": "The crystal is strained slightly along each independent direction, in the hybrid that relaxed it and its own magnetic order. Each cell's atoms are relaxed on a coarse k-mesh, and r²SCAN's change of stress on a fine one corrects for that, except in a magnetic or correlated insulator, or where a strain nearly closes r²SCAN's gap. The moduli are Hill's means at 0 K. The DFT code relaxes the crystal and each strained cell's atoms, and gives the stresses. Our own scripts combine them and fit the constants."}, "caution": "Some of these results are doubtful; see the notes after them.", "structure": {"cell": {"a": 6.761}, "sites": [["Mg", "8c", 0.25, 0.25, 0.25], ["Sn", "4a", 0, 0, 0]], "relaxed_in": "PBE0", "starting_structure": "a measured one from the Crystallography Open Database"}, "values": {"bulk_modulus_in_GPa": 46, "shear_modulus_in_GPa": 35, "Young's_modulus_in_GPa": 84}, "notes_on_the_results": {"notes": ["The DFT code strained the relaxed crystal in PBE0. Its stresses aren't corrected for its coarse k-mesh, since r²SCAN's gap is so narrow that a strain may close it.", "Elastic constants in GPa (atoms relaxed under strains of about 1%): C₁₁ = 87.3, C₁₂ = 25.9, C₄₄ = 38.1.", "A polycrystal, by Hill's mean: bulk modulus 46.4 GPa, shear modulus 34.9 GPa, Young's modulus 83.8 GPa, Poisson's ratio 0.20."]}, "run_times": {"this_calculation": ["PBE0 relaxation in a fixed cell for the elastic constants, 3 runs (3 atoms, 5×5×5 k-mesh): from 5 s (1 step) to 33 s (4 steps) on 16 vCPUs, summing to 64 s."]}}